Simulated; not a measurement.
{"formula": "K3SiTe3", "space_group": "C2/m", "property": "infrared spectrum", "method": {"name": "r²SCAN+rVV10, from the harmonic vibrations at Γ and the Born charges, with the response to a field in r²SCAN", "program": "dft", "known_error": "In our tests of r²SCAN on 200 measured infrared and Raman lines of 41 crystals, half of the frequencies were within 1.6% and nine in ten within 7%, soft ones worst, but no intensity was compared with a measurement."}, "notes": ["By symmetry, the optical modes are 10Ag + 8Bg, seen in Raman spectra alone; and 9Au + 12Bu, seen in infrared spectra alone.", "Only a few kinds of bond are examined in naming a mode's motion, so it may also stretch others.", "The lines are at their harmonic, transverse frequencies. Stability away from Γ wasn't calculated. Intensities are areas, averaged over directions and for a mole of the formula as it's written. A relative one has the largest as 100, and is null where symmetry forbids the line. Brackets give the direction of the field that is absorbed. Only the main shares of the kinetic energy are given.", "The values leave out spin–orbit coupling.", "The remaining notes are on the crystal's structure and ground state.", "The gap in r²SCAN+rVV10 is typically 20 to 30% too narrow, by our tests."], "caution": "Some of these results are doubtful; see the notes after them.", "values": {"infrared_active_lines": 21, "strongest_line_cm-1": 351, "its_intensity_km_per_mol": 180, "total_intensity_km_per_mol": 857, "highest_polar_longitudinal_frequency_cm-1": 363, "lines": [{"frequency_cm-1": 40, "symmetry": "Bg", "relative_intensity": null, "raman_active": true, "kinetic_energy": "Te 92%", "motion": "turns Si₂Te₆ groups"}, {"frequency_cm-1": 43, "symmetry": "Au (∥ b)", "relative_intensity": 0, "raman_active": false, "kinetic_energy": "Te 83%, K 17%", "motion": "bends Si₂Te₆ groups"}, {"frequency_cm-1": 55, "symmetry": "Bg", "relative_intensity": null, "raman_active": true, "kinetic_energy": "Te 85%", "motion": "turns Si₂Te₆ groups"}, {"frequency_cm-1": 57, "symmetry": "Ag", "relative_intensity": null, "raman_active": true, "kinetic_energy": "Te 93%", "motion": "turns Si₂Te₆ groups"}, {"frequency_cm-1": 57, "symmetry": "Bu (⊥ b)", "relative_intensity": 15, "raman_active": false, "kinetic_energy": "K 73%, Te 26%"}, {"frequency_cm-1": 57, "symmetry": "Au (∥ b)", "relative_intensity": 2, "raman_active": false, "kinetic_energy": "Te 54%, K 44%"}, {"frequency_cm-1": 62, "symmetry": "Bu (⊥ b)", "relative_intensity": 0, "raman_active": false, "kinetic_energy": "Te 70%, K 29%", "motion": "bends Si₂Te₆ groups"}, {"frequency_cm-1": 69, "symmetry": "Au (∥ b)", "relative_intensity": 0, "raman_active": false, "kinetic_energy": "K 58%, Te 42%"}, {"frequency_cm-1": 70, "symmetry": "Bg", "relative_intensity": null, "raman_active": true, "kinetic_energy": "Te 83%, K 15%", "motion": "bends Si₂Te₆ groups"}, {"frequency_cm-1": 74, "symmetry": "Bg", "relative_intensity": null, "raman_active": true, "kinetic_energy": "K 80%, Te 20%"}, {"frequency_cm-1": 75, "symmetry": "Ag", "relative_intensity": null, "raman_active": true, "kinetic_energy": "Te 89%", "motion": "bends Si₂Te₆ groups"}, {"frequency_cm-1": 78, "symmetry": "Bu (⊥ b)", "relative_intensity": 5, "raman_active": false, "kinetic_energy": "Te 76%, K 21%", "motion": "bends Si₂Te₆ groups"}, {"frequency_cm-1": 81, "symmetry": "Ag", "relative_intensity": null, "raman_active": true, "kinetic_energy": "Te 71%, K 29%", "motion": "bends Si₂Te₆ groups"}, {"frequency_cm-1": 81, "symmetry": "Au (∥ b)", "relative_intensity": 16, "raman_active": false, "kinetic_energy": "K 62%, Te 38%"}, {"frequency_cm-1": 83, "symmetry": "Bu (⊥ b)", "relative_intensity": 25, "raman_active": false, "kinetic_energy": "K 80%, Te 18%"}, {"frequency_cm-1": 85, "symmetry": "Au (∥ b)", "relative_intensity": 25, "raman_active": false, "kinetic_energy": "K 65%, Te 32%"}, {"frequency_cm-1": 86, "symmetry": "Bg", "relative_intensity": null, "raman_active": true, "kinetic_energy": "K 72%, Te 26%"}, {"frequency_cm-1": 90, "symmetry": "Ag", "relative_intensity": null, "raman_active": true, "kinetic_energy": "K 71%, Te 28%"}, {"frequency_cm-1": 99, "symmetry": "Bu (⊥ b)", "relative_intensity": 19, "raman_active": false, "kinetic_energy": "K 84%"}, {"frequency_cm-1": 99, "symmetry": "Au (∥ b)", "relative_intensity": 0, "raman_active": false, "kinetic_energy": "K 70%, Te 29%"}, {"frequency_cm-1": 99, "symmetry": "Ag", "relative_intensity": null, "raman_active": true, "kinetic_energy": "Te 70%, K 27%", "motion": "bends Si₂Te₆ groups"}, {"frequency_cm-1": 106, "symmetry": "Bu (⊥ b)", "relative_intensity": 2, "raman_active": false, "kinetic_energy": "Te 51%, K 37%", "motion": "bends Si₂Te₆ groups"}, {"frequency_cm-1": 111, "symmetry": "Bu (⊥ b)", "relative_intensity": 29, "raman_active": false, "kinetic_energy": "K 86%"}, {"frequency_cm-1": 111, "symmetry": "Ag", "relative_intensity": null, "raman_active": true, "kinetic_energy": "K 64%, Te 35%"}, {"frequency_cm-1": 112, "symmetry": "Bg", "relative_intensity": null, "raman_active": true, "kinetic_energy": "Te 68%, K 28%", "motion": "bends Si₂Te₆ groups"}, {"frequency_cm-1": 120, "symmetry": "Au (∥ b)", "relative_intensity": 20, "raman_active": false, "kinetic_energy": "K 75%, Te 25%"}, {"frequency_cm-1": 123, "symmetry": "Ag", "relative_intensity": null, "raman_active": true, "kinetic_energy": "K 88%"}, {"frequency_cm-1": 123, "symmetry": "Bu (⊥ b)", "relative_intensity": 18, "raman_active": false, "kinetic_energy": "K 80%, Te 18%"}, {"frequency_cm-1": 139, "symmetry": "Bu (⊥ b)", "relative_intensity": 21, "raman_active": false, "kinetic_energy": "K 93%"}, {"frequency_cm-1": 141, "symmetry": "Bg", "relative_intensity": null, "raman_active": true, "kinetic_energy": "K 83%, Te 17%"}, {"frequency_cm-1": 144, "symmetry": "Au (∥ b)", "relative_intensity": 16, "raman_active": false, "kinetic_energy": "K 87%"}, {"frequency_cm-1": 147, "symmetry": "Ag", "relative_intensity": null, "raman_active": true, "kinetic_energy": "Te 92%", "motion": "stretches Si–Te symmetrically"}, {"frequency_cm-1": 148, "symmetry": "Bu (⊥ b)", "relative_intensity": 25, "raman_active": false, "kinetic_energy": "K 70%, Te 29%"}, {"frequency_cm-1": 236, "symmetry": "Bu (⊥ b)", "relative_intensity": 39, "raman_active": false, "kinetic_energy": "Si 77%, Te 21%", "motion": "stretches Si–Te symmetrically"}, {"frequency_cm-1": 338, "symmetry": "Bu (⊥ b)", "relative_intensity": 99, "raman_active": false, "kinetic_energy": "Si 88%", "motion": "stretches Si–Te antisymmetrically"}, {"frequency_cm-1": 351, "symmetry": "Au (∥ b)", "relative_intensity": 100, "raman_active": false, "kinetic_energy": "Si 88%", "motion": "stretches Si–Te antisymmetrically"}, {"frequency_cm-1": 355, "symmetry": "Ag", "relative_intensity": null, "raman_active": true, "kinetic_energy": "Si 92%", "motion": "stretches Si–Te antisymmetrically"}, {"frequency_cm-1": 358, "symmetry": "Bg", "relative_intensity": null, "raman_active": true, "kinetic_energy": "Si 91%", "motion": "stretches Si–Te antisymmetrically"}, {"frequency_cm-1": 448, "symmetry": "Ag", "relative_intensity": null, "raman_active": true, "kinetic_energy": "Si 98%", "motion": "stretches Si–Si"}]}, "structure": {"cell": {"a": 9.602, "b": 13.567, "c": 8.82, "beta": 116.99}, "sites": [["K", "4e", 0.25, 0.25, 0], ["K", "4h", 0, 0.1579, 0.5], ["K", "4i", 0.2923, 0, 0.3249], ["Si", "4i", 0.3921, 0, 0.8605], ["Te", "4i", 0.1361, 0, 0.8783], ["Te", "8j", 0.0977, 0.3483, 0.2983]], "relaxed_in": "r²SCAN+rVV10", "starting_structure": "a measured one from the Crystallography Open Database"}, "ground_state": {"method": "r²SCAN+rVV10", "program": "dft", "energy_above_hull_meV_per_atom": 0, "magnetic_order": "none"}, "notes_on_the_results": {"notes": ["The second strongest line, at 338 cm⁻¹, is 99% as strong as the strongest, so a small error could make them change places.", "The Born charges, as means over directions and each element's atoms, are 1.15 for K, 1.69 for Si and −1.72 for Te. A line's dipole needn't follow from the mean Born charges, since their principal values run from 0.76 to 1.59 for K, from 1.15 to 1.97 for Si and from −2.63 to −1.27 for Te."]}, "run_times": {"this_property": ["r²SCAN+rVV10 finite-difference Γ-point phonons with their ground state (14 atoms, 36 k-points): 2.2 min on 16 vCPUs (AMD EPYC).", "r²SCAN DFPT permittivity and Born charges with their ground state (14 atoms, 36 k-points, further k-points of its own for the field's response): 5 s on one H100 GPU.", "Together these used 35 vCPU-minutes and 5 s of an H100."]}}